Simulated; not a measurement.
{"formula": "Mn2PaO6", "space_group": "I4/mmm", "property": "magnetic ordering temperature, exchange couplings and magnons", "method": {"name": "r²SCAN linear response, with a classical Monte Carlo", "program": "The DFT code and UppASD 6.0.2"}, "notes": ["The spins are turned slightly, with all the electrons free to relax, and the energy is mapped on E = −Σ J e·e over pairs of unit vectors, so a positive J favours parallel spins.", "The response leaves out the U with which the crystal was relaxed.", "The Curie–Weiss temperature is much rougher than an ordering temperature, and can have the wrong sign where couplings compete.", "A coupling's neighbours are the number of such pairs that an atom of its first site has, on average.", "The values leave out spin–orbit coupling.", "The remaining notes are on the crystal's structure and ground state.", "Few compounds of Pa have been made, so a missing competing phase is likelier than usual.", "r²SCAN+U can choose the wrong magnetic order, or give one to a crystal that really has none."], "caution": "Some of these results are doubtful; see the notes after them.", "values": {"neel_temperature_K": 498, "mean_field_temperature_K": 735, "curie_weiss_temperature_K": 228, "model_keeps_the_order": true, "magnon_bandwidth_meV": 166, "fastest_magnon_speed_km_per_s": 29, "slowest_magnon_speed_km_per_s": 5.1, "mean_spins_with_what_they_induce_μB": {"Mn": 3.44}, "chief_couplings": [{"pair": "Mn–Mn", "distance_Å": 2.81, "neighbours": 4, "spins": "opposed", "J_meV": -16.4}, {"pair": "Mn–Mn", "distance_Å": 3.97, "neighbours": 4, "spins": "parallel", "J_meV": 27.2}, {"pair": "Mn–Mn", "distance_Å": 6.1, "neighbours": 2, "spins": "opposed", "J_meV": -1.5}, {"pair": "Mn–Mn", "distance_Å": 6.28, "neighbours": 8, "spins": "opposed", "J_meV": 0.44}, {"pair": "Mn–Mn", "distance_Å": 7.95, "neighbours": 4, "spins": "parallel", "J_meV": 3.3}]}, "structure": {"cell": {"a": 3.974, "c": 12.202}, "sites": [["Mn", "4d", 0, 0.5, 0.25], ["Pa", "2a", 0, 0, 0], ["O", "4e", 0, 0, 0.2418], ["O", "8g", 0, 0.5, 0.0983]], "relaxed_in": "r²SCAN+U (U = 1.7 eV on Mn)", "starting_structure": "a calculated one from the Alexandria database"}, "ground_state": {"method": "r²SCAN+U", "program": "dft", "energy_above_hull_meV_per_atom": 107, "magnetic_order": "antiferromagnetic"}, "notes_on_the_results": {"notes": ["An oxide or a halide without a gap is often a false metal, whose couplings can be far from the real crystal's.", "In this calculation it is a metal.", "All of one atom's couplings add up to: Mn +190 meV. In such a sum each counts as positive where it favours this order. The model fades them out between 12 and 24 Å, and each sum is of the faded ones, though the chief couplings are given whole. In the model, parallel spins lie 66 meV per spin above this order, with the structure held.", "In the model this order is stable against every small turn, so no spiral, canting or other order lies lower.", "In one direction its order has next to no stiffness, since its layers or chains are hardly coupled or since couplings cancel, and a lone layer or chain of such spins never quite orders. So the Monte Carlo's figure is only an estimate: the temperature at which the order spreads across the finite sample that was simulated, or across one of its layers. Whether and where the real crystal orders would depend on its anisotropy and on quantum fluctuations, which are left out.", "The magnons are from linear spin-wave theory without anisotropy. The higher magnons would be broadened by the electrons' spin flips.", "The response is on a k-mesh of 1,125 points, with a smearing of 0.1 eV.", "A metal's distant couplings converge slowly. In our test on 142 metals of up to 16 atoms, by the force theorem, a k-mesh 1.5 times as fine, with the couplings faded out by 36 Å, changed the mean-field temperature by a median 1%. It changed those stiffnesses and magnon speeds that we would give as values by a median 3%, and one in ten by over 14%, and it reversed the order's stability against small turns in 9 of the metals.", "The remaining notes are on the crystal's structure and ground state.", "The Mn ions lie on a symmetry axis and, by a rough count from the net moment, may have their d level partly filled, and no run started from a Jahn–Teller distortion that alternates from ion to ion. So r²SCAN+U could have missed a gap that needs such a distortion, or an order of the orbitals or charges.", "The crystal comes out as a metal with its U, which suits insulators: a U favours moments, and an order of charges or orbitals that would open a gap can be missed."]}, "run_times": {"this_property": ["r²SCAN single point (9 atoms, 147 k-points, spin-polarised, light settings): 20 s on 4 vCPUs (Intel Xeon).", "r²SCAN single point with exchange couplings (9 atoms, 1,125 k-points, spin-polarised): 4.8 min on 8 vCPUs (Intel Xeon).", "UppASD, classical Heisenberg Monte Carlo temperature scan with the model's ground state and spin waves (2 spins and 1,214 couplings per cell, supercells of some thousands of spins): 7.1 min on 2 vCPUs (AMD EPYC).", "Together these used 54 vCPU-minutes."]}}